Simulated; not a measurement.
{"formula": "LiAcSbH", "space_group": "P3m1", "property": "orbital make-up of the electronic states", "method": {"name": "r²SCAN, with Löwdin's projections of the states", "program": "our DFT code", "known_error": "In our tests on 61 crystals, our DFT code and VASP agreed within 0.05 eV on a centre and 1 point on a share nine times in ten, but another choice of orbitals often changes a share by 10 to 60% of itself, and typically moves a centre by 0.1 eV, or by 0.3 for an early metal's d and 0.7 for a metal's p."}, "notes": ["Our DFT code projects the states on free atoms' orbitals, made orthogonal by Löwdin's method, and our own script averages over energy, so counts and shares are approximate.", "A shell's centre is the mean energy of the middle 80% of its filled states, over all its element's atoms, and its marks are the means around their 10% and 90% points. Its count includes its share of the bonds, so a formally empty shell has one too.", "Energies are from the valence-band top, and states are counted down to −12 eV, or −17 for Ac 6d, Sb 5s and Sb 5p. A shell may have gaps between its marks, so its centre is a mean and needn't be a level. Weight in a distant band can pull a mark far out, and the centre too.", "The shares of the highest filled and the lowest empty state are means over any states that are degenerate with them. Those within 0.3 eV can differ, since a flatter band nearby can outweigh that state.", "The rest of the states lies in shells that aren't named, such as most elements' outer s, or in no orbital, as between the atoms. Most metals' empty p shells aren't projected on, so their neighbours' counts and shares take in part of that weight.", "The d shell of Ac is wide enough to take in part of the neighbours' states, so its weight in the filled states can be too high.", "The f shell of Ac is empty in the free atom, so its count is mixed in from other states, and its weight in the filled states depends much on the projection.", "r²SCAN puts the empty f levels of Ac too low, so their share of the lowest empty states can be too high.", "These states are calculated without spin–orbit coupling, which would split Sb 5p.", "The remaining notes are on the crystal's structure and ground state.", "The gap in r²SCAN is typically 20 to 30% too narrow, by our tests."], "structure": {"cell": {"a": 4.598, "c": 4.644}, "sites": [["Li", "1a", 0, 0, 0], ["Ac", "1b", "1/3", "2/3", 0.4608], ["Sb", "1c", "2/3", "1/3", 0.951], ["H", "1a", 0, 0, 0.4292]], "relaxed_in": "r²SCAN", "starting_structure": "a calculated one from the Alexandria database"}, "values": {"filled_shells": {"Ac 6d": {"electrons_per_atom": 2.1, "centre_eV": null, "lower_mark_eV": null, "upper_mark_eV": -0.6}, "Ac 5f": {"electrons_per_atom": 0.4, "centre_eV": -1.88, "lower_mark_eV": -7.0, "upper_mark_eV": -0.4}, "Sb 5s": {"electrons_per_atom": 1.5, "centre_eV": -8.12, "lower_mark_eV": -8.5, "upper_mark_eV": -7.6}, "Sb 5p": {"electrons_per_atom": 4.0, "centre_eV": -1.16, "lower_mark_eV": -2.7, "upper_mark_eV": -0.5}, "H 1s": {"electrons_per_atom": 1.2, "centre_eV": -3.07, "lower_mark_eV": -3.8, "upper_mark_eV": -1.2}}, "shares_within_0.3_eV_of_the_valence_band_top_percent": {"Sb 5p": 65, "Ac 6d": 12, "Ac 5f": 12, "H 1s": 7, "the rest": 4}, "shares_within_0.3_eV_of_the_conduction_band_bottom_percent": {"Ac 6d": 61, "Ac 5f": 16, "Sb 5s": 7, "H 1s": 4, "Sb 5p": 3, "the rest": 9}, "shares_of_the_highest_filled_state_percent": {"Sb 5p": 79, "Ac 5f": 13, "Ac 6d": 1, "the rest": 6}, "shares_of_the_lowest_empty_state_percent": {"Ac 6d": 64, "Ac 5f": 16, "Sb 5s": 8, "H 1s": 4, "Sb 5p": 1, "the rest": 9}}, "ground_state": {"method": "r²SCAN", "program": "our DFT code", "energy_above_hull_meV_per_atom": 0, "magnetic_order": "none"}, "notes_on_the_results": {"notes": ["Part of Ac 6d lies far down, among the s bands, which pull its lower mark down to −6.8 eV, and can pull its centre too, which comes out at −2.08 eV, so neither is given as a value."]}, "run_times": {"this_property": ["Our DFT code, r²SCAN single point with density of states (4 atoms, 294 k-points, 2,352-point k-mesh for the density of states): 38 s on 4 vCPUs (Intel Xeon)."]}}